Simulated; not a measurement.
{"formula": "EuCoSiN", "space_group": "P4/nmm", "property": "magnetic ground state among collinear orders", "method": {"name": "r²SCAN", "program": "dft", "known_error": "On compounds whose moments are Eu's in our tests, it told rightly whether a magnet has a net moment or is an antiferromagnet in 40 of 65, gave a net moment to 25 of the 51 antiferromagnets, and gave moments to all 6 that have no magnetic order. Its competing phases and elements may have used any of our builds. Put on one zero, their energies agreed within 0.13 meV per atom in nine of ten, but about one magnetic run in fifty ended in another state."}, "notes": ["The moments are spins alone, and a site's is that within a sphere whose radius is about 0.4 of its atom's shortest bond.", "r²SCAN can make the volume of a compound of divalent Eu 5% too small. It also binds trivalent Eu too weakly, by about 0.6 eV for each Eu atom beyond its usual error, in our test against measurement.", "r²SCAN can choose the wrong magnetic order in a metal."], "caution": "Some of these results are doubtful; see the notes after them.", "values": {"magnetic_order": "antiferromagnetic", "kind_of_order_is_decided_in_this_method": true, "net_moment_μB_per_formula_unit": 0.0, "site_moments_μB": {"Eu": [6.42, -6.42], "N": [0.12, -0.12]}, "list_of_orders": [{"order": "the ground state's order (spins opposed in none of the Eu–Eu pairs at 3.66 Å, none at 5.28 Å and all at 6.30 Å)", "energy_meV_per_magnetic_atom": -10.6}, {"order": "parallel spins", "energy_meV_per_magnetic_atom": 0}, {"order": "spins opposed in half of the Eu–Eu pairs at 3.66 Å, all at 5.28 Å and half at 6.30 Å", "energy_meV_per_magnetic_atom": 11.4}, {"order": "spins opposed in all of the Eu–Eu pairs at 3.66 Å, none at 5.28 Å and all at 6.30 Å", "energy_meV_per_magnetic_atom": 18.0}]}, "structure": {"origin_choice": 2, "cell": {"a": 3.728, "c": 8.262}, "sites": [["Eu", "2c", 0.25, 0.25, 0.3462], ["Co", "2a", 0.75, 0.25, 0], ["Si", "2c", 0.25, 0.25, 0.8508], ["N", "2c", 0.25, 0.25, 0.6406]], "relaxed_in": "r²SCAN", "starting_structure": "a guess, made by putting other elements into another crystal's structure, and relaxing or resizing it with learned potentials"}, "ground_state": {"method": "r²SCAN", "program": "dft", "energy_above_hull_meV_per_atom": 0}, "notes_on_the_results": {"notes": ["By their coarse meshes of k-points, the list's energies can be several meV off.", "Spins are parallel out to 5.27 Å, and opposed in all of the Eu–Eu pairs at 6.30 Å and in none at 6.42 Å. The spins form (001) layers 2.5 to 5.7 Å apart, two up and two down. The pairs that N bridges at over 140° are Eu–N–Eu at 5.27 Å (175°), all parallel.", "This is the lowest state found from six collinear starts. The list's distances and energies, per Eu, are from rougher runs with fewer k-points, on the structure relaxed from parallel spins. With the two compared states relaxed and with the full k-points, this state lies 10.0 meV per Eu below parallel spins. The list leaves out further states, from +20 up.", "r²SCAN puts europium's filled 4f states too high, which often closes a gap. In that functional the crystal's electrons nearly fill whole bands, so the real one may well be a semiconductor."]}}